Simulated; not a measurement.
{"formula": "HfPtAu2", "space_group": "Pmmn", "property": "orbital make-up of the electronic states", "method": {"name": "r²SCAN, with Löwdin's projections of the states", "program": "our DFT code", "known_error": "In our tests on 61 crystals, our DFT code and VASP agreed within 0.05 eV on a centre and 1 point on a share nine times in ten, but another choice of orbitals often changes a share by 10 to 60% of itself, and typically moves a centre by 0.1 eV, or by 0.3 for an early metal's d and 0.7 for a metal's p."}, "notes": ["Our DFT code projects the states on free atoms' orbitals, made orthogonal by Löwdin's method, and our own script averages over energy, so counts and shares are approximate.", "A shell's centre is the mean energy of the middle 80% of its filled states, over all its element's atoms, and its marks are the means around their 10% and 90% points. Its count includes its share of the bonds, so a formally empty shell has one too.", "Energies are from the Fermi level, and states are counted down to −12 eV, or −17 for Hf 5d. A shell may have gaps between its marks, so its centre is a mean and needn't be a level. Weight in a distant band can pull a mark far out, and the centre too.", "Densities of states are of both spins, and are converged to about 5%, except beside narrow peaks and in dips. Those at the Fermi level are averaged over about 0.1 eV, so beside a steep edge they take in its tail.", "These states are calculated without spin–orbit coupling, which would split Au 5d, Hf 5d and Pt 5d."], "caution": "Some of these results are doubtful; see the notes after them.", "values": {"filled_shells": {"Hf 5d": {"electrons_per_atom": 3.0, "centre_eV": -3.47, "lower_mark_eV": -6.8, "upper_mark_eV": -0.6}, "Pt 5d": {"electrons_per_atom": 9.0, "centre_eV": -3.52, "lower_mark_eV": -6.0, "upper_mark_eV": -1.9}, "Au 5d": {"electrons_per_atom": 9.6, "centre_eV": -5.1, "lower_mark_eV": -6.7, "upper_mark_eV": -2.8}}, "states_at_the_fermi_level_per_eV_per_atom": 0.38, "mean_states_per_eV_per_atom_in_ranges_from_the_fermi_level": {"−1.5 to 0 eV": 0.38, "−0.3 to 0 eV": 0.42, "0 to 0.3 eV": 0.28, "0 to 1.5 eV": 0.31}, "shares_at_the_fermi_level_percent": {"Hf 5d": 34, "Au 5d": 16, "Pt 5d": 10, "the rest": 40}, "states_at_the_fermi_level_per_eV_per_atom_of_its_element": {"Hf 5d": 0.52, "Pt 5d": 0.15, "Au 5d": 0.12}}, "structure": {"origin_choice": 2, "cell": {"a": 4.838, "b": 5.648, "c": 5.084}, "sites": [["Hf", "2a", 0.25, 0.25, 0.1372], ["Pt", "2b", 0.25, 0.75, 0.137], ["Au", "4e", 0.25, 0.5026, 0.6462]], "relaxed_in": "r²SCAN", "starting_structure": "a calculated one from the Alexandria database"}, "ground_state": {"method": "r²SCAN", "program": "our DFT code", "energy_above_hull_meV_per_atom": 21, "magnetic_order": "none"}, "notes_on_the_results": {"notes": ["Within 1.5 eV of the Fermi level the density of states, per eV and atom and averaged over about 0.1 eV, is highest (0.45) at +0.55 eV. Within 1.5 eV of the Fermi level it is lowest (0.20) at +1.40 eV.", "The rest of the states lies in shells that aren't named, such as most elements' outer s, or in no orbital, as between the atoms. At the Fermi level it is so large that the named shells are a poor description. Most metals' empty p shells aren't projected on, so their neighbours' counts and shares take in part of that weight."]}, "run_times": {"this_property": ["Our DFT code, r²SCAN single point with density of states (8 atoms, 392 k-points, 2,184-point k-mesh for the density of states): 29 s on 16 vCPUs (AMD EPYC)."]}}